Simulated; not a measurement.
{"material": "amorphous SiO₂/largely crystalline HfO₂ with an oxide layer of Po, at 10.9×10¹⁴ cations/cm²", "family": "thinner and thicker dipole layers between amorphous silica and largely crystalline hafnia", "design": {"dopant": "Po", "codopant": null, "share": 50, "cations": 12}, "added_cations_1e14_per_cm2": {"Po": 10.88}, "method": "Learned potentials made this structure. NEP89 quenched the two films, and PET-MAD relaxed them, and then, with every mass set to 25 u, melted the middle of the stack at 5000 K, held it at 3200 K for 4.5 ps, cooled it to 1400 K in 9 ps and then to 100 K, and relaxed it. r²SCAN at 500 eV (PAW, Γ point, dipole correction) then relaxed it for up to 12 steps, towards 0.12 eV/Å. Atoms tagged 0 stayed where the potentials put them, and those tagged 2 moved as one body. The undoped stacks' and crystalline oxides' values were calculated beforehand in the DFT code, with the same PAW files. A threshold shift is the vacuum step of a blank, which is the same stack with a layer of HfO₂, less this stack's. The blank's layer has as many cations as this one. What HSE06 adds to the blank is taken from a blank with eight. No cell was tested for whether bonds still join the silica to the hafnia.", "check_against_measurements": "At this dose the method failed its check. With La, Al and Y, mean shifts from the blank were 0.37 V off, where predicting no shift gives 0.29, though the three came out in the measured order. From the stack with no layer, which wasn't the check's zero, they were 0.20 V off. The measured values were interpolated or scaled from other doses, and the other elements and quantities are unchecked at this one. No measured shift was compared for Po.", "limits": "There is no silicon channel, gate metal or fixed charge, and the layer was put at the interface by hand. The potentials have no explicit long-range electrostatics. PET-MAD's energies favour large dipoles more than r²SCAN's do, so it probably exaggerates differences between layers. The slab's free faces can set its gap. The melt's height is fixed by an assumed volume for each oxide, which the added thickness mostly repeats.", "note": "This is one small glass. Its step scatters from glass to glass by 0.6 to 1.2 V, depending on the layer, so only the mean of many is a prediction. A state's shares are as the DFT code divides it among the atoms, and another division would give other shares.", "zero_of_the_shifts": "The blank only adds HfO₂ to HfO₂, which should shift nothing, yet its vacuum step lies 0.41 ± 0.05 V from that of the stack with no layer, for an unknown cause. So the zero of these shifts is unsure by about that much, and those from the blank were mostly more negative than the measured ones.", "threshold_shift_of_all_cells_V": {"mean": -0.994, "standard_error": 0.062, "cells": 125, "mean_from_the_stack_with_no_layer": -0.578}, "r2SCAN": {"vacuum_step_hafnia_less_silica_eV": -0.982, "slab_gap_eV": 3.616, "highest_filled_state_shares": {"O": 0.87, "Si": 0.02, "Hf": 0.01, "Po": 0.1}, "lowest_empty_state_shares": {"O": 0.48, "Si": 0.0, "Hf": 0.08, "Po": 0.44}, "threshold_shift_V": -0.426, "largest_force_left_eV_per_angstrom": 1.065, "dopants": {"Po": {"effective_coordination_number": 3.77, "oxygen_bond_angstrom": 2.088, "share_of_its_oxygens_on_Si": 0.26, "share_of_its_oxygens_on_Hf": 0.53}}, "Si_O_Si_bridges": 43, "oxygens_on_one_Si": 10, "O_O_bonds": 0}, "structure_from_the_learned_potentials": {"cell_angstrom": [10.5, 10.5, 31.0], "elements": "O O Si O O O O O O O Si O O O Si Si O O Si Si O O Si Si O O Si O Si Si O Si Si Si Si Si O Si Si O Si O Si O O O O O Si O O O O O O Si O O O O O O O Si O O Si O O O O O Hf O O Hf O O O O O Hf Hf Hf O Hf O O O O Hf O O O Hf O O Hf Hf O O O O O O O Hf O O O Hf Hf Hf O O O O O O O O Hf O O O Hf Hf Hf O Hf O Hf O O Hf O O O O Hf Hf Hf O O Po O Po Po Po Po O O Po O O O O O O O O Po O Po O Po O O O O O O O Po O Po Po O O O", "tags": "010111010010110100001001011111000111000000000101000011110111110111111000211212212211112222212211112211211212211121122121221121121222211211221221111111111111111111111111111111111111", "positions_angstrom": [[8.918, 8.432, 8.199], [5.744, 0.503, 10.853], [9.775, 1.052, 6.965], [7.71, 2.142, 10.3], [7.658, 0.572, 13.823], [8.07, 10.058, 10.0], [4.837, 8.443, 7.797], [10.26, 8.133, 10.376], [6.283, 1.078, 8.413], [0.777, 1.049, 6.378], [6.691, 7.776, 11.736], [5.702, 6.305, 5.369], [0.547, 0.463, 10.921], [4.683, 6.491, 9.701], [7.134, 6.383, 6.241], [1.81, 7.319, 13.958], [3.78, 4.45, 5.114], [2.109, 9.531, 5.253], [1.842, 8.138, 6.095], [5.511, 2.351, 7.767], [7.403, 8.523, 12.991], [2.535, 3.349, 7.068], [4.111, 5.93, 5.764], [7.826, 3.75, 10.159], [6.579, 3.515, 7.544], [2.228, 6.878, 10.155], [0.434, 1.557, 9.782], [3.991, 5.021, 11.528], [8.388, 9.633, 13.755], [8.791, 8.595, 9.786], [4.159, 5.885, 7.388], [8.142, 3.76, 7.267], [2.794, 3.078, 8.637], [10.239, 4.115, 11.543], [3.329, 5.692, 10.177], [0.836, 7.064, 10.97], [8.94, 2.442, 6.666], [2.239, 0.499, 5.951], [9.228, 8.556, 6.608], [8.087, 7.658, 5.839], [5.133, 6.892, 8.232], [8.111, 5.044, 6.242], [3.501, 2.99, 5.803], [4.367, 2.756, 8.836], [4.866, 2.257, 6.293], [0.247, 5.588, 11.121], [2.849, 6.98, 5.446], [6.364, 4.452, 10.292], [3.508, 9.333, 8.126], [3.264, 0.193, 7.232], [6.653, 6.576, 7.783], [2.259, 8.384, 7.664], [9.783, 9.685, 12.97], [0.636, 6.328, 14.48], [0.054, 3.007, 10.405], [4.52, 9.934, 11.058], [0.204, 7.961, 6.151], [2.58, 4.472, 9.43], [1.359, 1.343, 14.025], [6.253, 6.277, 12.255], [5.312, 8.537, 11.386], [8.292, 6.429, 15.453], [8.663, 4.085, 8.778], [6.995, 0.772, 9.861], [3.628, 9.735, 9.692], [7.707, 7.594, 10.491], [5.619, 4.83, 11.701], [1.887, 1.865, 9.121], [8.665, 9.094, 15.278], [9.102, 10.183, 6.356], [2.8, 1.732, 5.02], [9.939, 0.973, 8.585], [10.224, 8.068, 25.553], [3.533, 2.546, 20.894], [4.69, 7.811, 16.593], [6.724, 2.82, 25.555], [3.128, 0.008, 20.375], [1.477, 4.113, 25.927], [3.224, 1.344, 24.166], [4.982, 0.115, 22.314], [10.222, 9.319, 23.969], [3.224, 2.818, 25.553], [9.748, 9.434, 18.669], [10.298, 9.323, 21.813], [4.858, 1.052, 18.509], [4.947, 2.283, 16.768], [8.474, 1.674, 25.98], [3.224, 6.595, 24.168], [6.725, 6.594, 24.167], [8.472, 9.363, 25.927], [8.474, 5.482, 24.454], [8.443, 10.147, 22.338], [10.225, 6.597, 24.164], [1.473, 1.672, 25.978], [2.024, 3.467, 17.701], [3.267, 6.583, 14.144], [3.499, 5.836, 20.163], [10.373, 4.275, 21.763], [3.224, 8.069, 25.554], [4.974, 1.672, 25.979], [1.456, 0.089, 22.377], [9.565, 7.423, 18.115], [10.223, 1.346, 24.167], [3.946, 3.821, 17.664], [4.45, 8.296, 19.14], [4.975, 6.922, 25.979], [6.717, 4.461, 21.664], [6.723, 9.318, 23.971], [10.223, 4.069, 23.973], [1.714, 8.791, 14.604], [8.291, 6.6, 19.804], [1.544, 1.538, 20.92], [6.725, 8.067, 25.554], [1.498, 8.152, 21.464], [4.918, 5.021, 22.334], [4.97, 4.113, 25.928], [8.47, 4.114, 25.929], [1.489, 5.46, 17.615], [6.724, 1.345, 24.167], [8.338, 4.195, 20.032], [8.476, 6.922, 25.98], [4.974, 0.232, 24.454], [0.789, 9.757, 17.467], [9.241, 8.411, 20.34], [3.224, 4.069, 23.969], [3.062, 4.333, 21.754], [6.634, 8.96, 21.896], [1.473, 0.233, 24.452], [6.906, 7.536, 18.476], [4.974, 5.483, 24.455], [4.973, 9.363, 25.928], [8.472, 0.234, 24.454], [6.724, 4.068, 23.971], [4.139, 2.672, 14.786], [3.216, 9.076, 21.863], [1.472, 9.363, 25.925], [6.375, 2.592, 21.084], [7.43, 7.218, 21.471], [3.224, 9.317, 23.97], [10.224, 2.818, 25.555], [4.978, 1.2, 20.605], [1.473, 5.483, 24.455], [1.473, 6.922, 25.979], [8.142, 10.332, 17.995], [5.125, 7.305, 14.756], [10.09, 2.431, 20.884], [1.433, 6.297, 19.466], [2.082, 3.242, 14.005], [6.102, 9.446, 18.129], [7.617, 4.696, 14.401], [6.963, 2.468, 17.635], [6.369, 10.036, 20.116], [9.935, 7.48, 15.876], [0.21, 3.702, 13.0], [1.377, 3.537, 15.806], [6.341, 5.517, 19.901], [3.675, 10.455, 12.311], [5.823, 5.454, 15.262], [0.109, 0.017, 20.176], [1.482, 5.472, 22.351], [10.109, 5.89, 20.44], [2.644, 0.044, 17.998], [8.615, 4.275, 11.476], [8.429, 1.908, 16.308], [8.936, 3.795, 15.721], [1.307, 10.211, 12.771], [2.944, 1.567, 16.702], [4.849, 8.044, 21.98], [6.663, 2.811, 15.123], [1.436, 7.627, 12.373], [5.508, 0.578, 15.655], [5.976, 3.747, 12.816], [9.683, 2.375, 17.969], [4.929, 6.347, 18.651], [1.543, 4.258, 19.942], [5.631, 1.488, 13.8], [8.434, 2.229, 19.614], [8.526, 4.976, 22.413], [1.492, 2.983, 22.273], [1.76, 1.714, 18.865]]}, "structure_after_r2SCAN": {"cell_angstrom": [10.5, 10.5, 31.0], "elements": "O O Si O O O O O O O Si O O O Si Si O O Si Si O O Si Si O O Si O Si Si O Si Si Si Si Si O Si Si O Si O Si O O O O O Si O O O O O O Si O O O O O O O Si O O Si O O O O O Hf O O Hf O O O O O Hf Hf Hf O Hf O O O O Hf O O O Hf O O Hf Hf O O O O O O O Hf O O O Hf Hf Hf O O O O O O O O Hf O O O Hf Hf Hf O Hf O Hf O O Hf O O O O Hf Hf Hf O O Po O Po Po Po Po O O Po O O O O O O O O Po O Po O Po O O O O O O O Po O Po Po O O O", "tags": "010111010010110100001001011111000111000000000101000011110111110111111000211212212211112222212211112211211212211121122121221121121222211211221221111111111111111111111111111111111111", "positions_angstrom": [[8.918, 8.432, 8.199], [5.632, 0.495, 10.856], [9.775, 1.052, 6.965], [7.614, 2.165, 10.321], [6.783, 0.174, 13.761], [7.99, 10.05, 10.016], [4.837, 8.443, 7.797], [10.07, 8.05, 10.49], [6.283, 1.078, 8.413], [0.777, 1.049, 6.378], [6.656, 7.714, 11.667], [5.702, 6.305, 5.369], [0.591, 0.349, 10.89], [4.58, 6.566, 9.691], [7.134, 6.383, 6.241], [1.739, 7.368, 14.034], [3.78, 4.45, 5.114], [2.109, 9.531, 5.253], [1.842, 8.138, 6.095], [5.511, 2.351, 7.767], [7.641, 8.373, 12.772], [2.535, 3.349, 7.068], [4.111, 5.93, 5.764], [7.717, 3.771, 10.107], [6.579, 3.515, 7.544], [2.084, 6.892, 10.209], [0.402, 1.53, 9.828], [3.876, 5.071, 11.494], [8.057, 9.688, 13.716], [8.678, 8.566, 9.77], [4.159, 5.885, 7.388], [8.142, 3.76, 7.267], [2.794, 3.078, 8.637], [10.071, 4.091, 11.633], [3.224, 5.746, 10.155], [0.723, 7.052, 11.087], [8.94, 2.442, 6.666], [2.239, 0.499, 5.951], [9.228, 8.556, 6.608], [8.087, 7.658, 5.839], [5.133, 6.892, 8.232], [8.111, 5.044, 6.242], [3.501, 2.99, 5.803], [4.367, 2.756, 8.836], [4.866, 2.257, 6.293], [0.266, 5.522, 11.32], [2.849, 6.98, 5.446], [6.252, 4.475, 10.204], [3.508, 9.333, 8.126], [3.264, 0.193, 7.232], [6.653, 6.576, 7.783], [2.259, 8.384, 7.664], [9.451, 10.388, 13.236], [0.801, 6.195, 14.557], [-0.032, 2.904, 10.604], [4.441, 9.88, 11.092], [0.204, 7.961, 6.151], [2.55, 4.505, 9.376], [1.62, 1.698, 13.535], [6.203, 6.232, 12.215], [5.281, 8.533, 11.497], [8.051, 6.402, 15.008], [8.663, 4.085, 8.778], [6.912, 0.775, 9.896], [3.599, 9.685, 9.7], [7.503, 7.558, 10.294], [5.492, 4.832, 11.622], [1.841, 1.922, 9.177], [8.317, 9.079, 15.231], [9.102, 10.183, 6.356], [2.8, 1.732, 5.02], [9.939, 0.973, 8.585], [8.992, 7.853, 25.702], [2.349, 2.256, 21.054], [4.56, 7.532, 16.618], [5.492, 2.605, 25.705], [1.942, -0.3, 20.491], [0.245, 3.898, 26.076], [1.992, 1.13, 24.315], [3.748, -0.139, 22.476], [8.99, 9.104, 24.119], [1.992, 2.603, 25.703], [8.752, 9.172, 18.652], [9.078, 9.084, 21.911], [3.816, 0.77, 18.637], [3.962, 2.051, 16.889], [7.242, 1.459, 26.129], [1.992, 6.38, 24.317], [5.493, 6.38, 24.316], [7.241, 9.148, 26.077], [7.242, 5.267, 24.604], [7.277, 10.035, 22.432], [8.993, 6.382, 24.313], [0.241, 1.457, 26.127], [1.025, 3.308, 17.866], [3.315, 6.881, 14.03], [2.347, 5.629, 20.302], [9.197, 3.987, 21.977], [1.992, 7.854, 25.704], [3.742, 1.457, 26.128], [0.206, -0.132, 22.492], [8.888, 7.343, 17.736], [8.992, 1.131, 24.316], [2.949, 3.561, 17.898], [3.364, 7.975, 19.063], [3.743, 6.707, 26.129], [5.473, 4.013, 21.926], [5.491, 9.103, 24.12], [8.991, 3.854, 24.122], [1.418, 8.796, 14.758], [7.113, 6.335, 20.413], [0.341, 1.268, 20.986], [5.494, 7.852, 25.704], [0.318, 7.904, 21.693], [3.685, 4.671, 22.514], [3.738, 3.898, 26.077], [7.239, 3.9, 26.079], [0.545, 5.304, 17.794], [5.492, 1.13, 24.317], [6.793, 3.87, 20.131], [7.244, 6.707, 26.129], [3.742, 0.017, 24.604], [-0.233, 9.712, 17.466], [8.431, 7.98, 20.276], [1.992, 3.854, 24.119], [1.867, 4.025, 21.908], [5.43, 8.848, 22.093], [0.241, 0.018, 24.601], [6.048, 7.36, 18.948], [3.742, 5.268, 24.604], [3.741, 9.148, 26.077], [7.241, 0.019, 24.604], [5.492, 3.852, 24.121], [3.622, 2.819, 15.046], [2.029, 8.826, 22.039], [0.24, 9.148, 26.075], [5.172, 2.166, 21.323], [6.685, 7.335, 22.005], [1.992, 9.102, 24.12], [8.992, 2.604, 25.705], [3.772, 0.885, 20.707], [0.241, 5.268, 24.604], [0.241, 6.707, 26.129], [7.114, 10.069, 18.098], [5.14, 7.264, 14.792], [8.855, 2.211, 21.033], [0.248, 6.023, 19.676], [1.563, 3.617, 14.278], [5.152, 9.119, 18.287], [7.302, 4.497, 14.303], [5.985, 2.292, 17.609], [5.248, 9.814, 20.288], [9.557, 7.471, 15.773], [-0.275, 3.711, 13.192], [0.559, 3.297, 15.915], [5.127, 5.583, 20.553], [3.509, 10.322, 12.317], [5.572, 5.314, 15.049], [-1.062, -0.215, 20.251], [0.27, 5.206, 22.461], [8.907, 5.378, 20.428], [1.638, -0.162, 18.045], [8.485, 4.368, 11.405], [7.629, 1.901, 16.501], [8.119, 3.816, 16.098], [1.061, 10.381, 12.884], [2.049, 1.244, 16.68], [3.696, 7.815, 21.983], [6.374, 2.584, 14.845], [1.273, 7.727, 12.458], [4.775, 0.498, 15.7], [5.775, 3.692, 12.692], [8.625, 2.309, 18.281], [3.892, 6.042, 18.998], [0.488, 3.979, 20.068], [4.989, 1.387, 13.894], [7.242, 1.961, 19.746], [7.292, 4.788, 22.463], [0.291, 2.69, 22.406], [0.746, 1.484, 18.919]]}, "run_times": ["melt and quench of 2 cells with the learned potential PET-MAD, 64 runs (180 atoms): 2,282 to 5,614 s each on 4 vCPUs (AMD EPYC, Intel Xeon).", "r²SCAN relaxation, 125 runs (180 atoms): 620 to 2,383 s each on 16 vCPUs (AMD EPYC, Intel Xeon).", "HSE06 single point, 4 runs (180 atoms): 995 to 1,113 s each on 16 vCPUs (AMD EPYC)."]}